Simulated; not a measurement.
{"material": "3 layers of MoS₂, stacked as AbA BcB CaC, in a vertical field", "series": ["3 layers of MoS₂, stacked as AbA BcB CaC: the vertical field changes"], "method": "Plane-wave PAW DFT in VASP, for free-standing layers, in r²SCAN+rVV10, rev-vdW-DF2 and LDA at 380 eV and 12×12 k-points. Each method's structures were relaxed with no field or carriers, and their atoms are held, so only the electrons respond. A uniform field is applied across the layers, with a dipole correction. The stated field is the one in the vacuum, which is D/ε₀, and is positive upward. HSE06 gives single points on the r²SCAN+rVV10 structures, at 350 eV and 9×9 k-points. Levels are generalised Kohn–Sham ones, on the mesh and the lines of symmetry, or for HSE06 on its mesh and at the main method's edges and valleys. There is no spin or spin–orbit coupling. Each layer's type of structure is assumed, and it may never have been made in that form. The FFT grids are set by hand, so that compared runs share them, and VASP warns wherever one is under its accurate size.", "definitions": "A stacking's letters are its planes' sites from the bottom, with capitals for the anions and a space between layers. The potential's step is the electrostatic potential in the vacuum above less that below, and so is positive where the dipole points up. Here the applied field's own drop is taken out, so the step has the layers' own dipole and the induced one. The screened thickness is the step's slope against the field, which for a uniform slab is its thickness times 1 − 1/ε. A gap is null where it wasn't calculated, or where the vacuum's own levels come near the conduction edge. Each list runs over the stated points.", "known_errors": ["The response to a field wasn't checked against measurements. With no field, r²SCAN+rVV10's steps are 10% off measured ones in bilayers and 20% in thicker stacks, for BN and dichalcogenides. It puts MoS₂'s above those of WS₂, MoSe₂ and WSe₂, where the one study of all four puts it lowest.", "With the atoms held, the lattice's own response is missing.", "Band edges and gaps weren't checked against measurements. These methods' gaps, HSE06's included, are usually under a free layer's quasiparticle gap."], "fields_V_per_nm": [-2, -1, -0.4, 0, 0.4, 1, 2], "stack": {"potential's_step_mV": {"r²SCAN+rVV10": [-3189.9, -1649.9, -726.1, -110.2, 505.6, 1429.3, 2969.0], "rev-vdW-DF2": [-3267.9, -1695.0, -753.8, -126.3, 501.3, 1442.4, 3009.1], "LDA": [-3290.7, -1728.0, -792.1, -168.0, 455.9, 1391.9, 2951.8], "HSE06": [-3142.5, null, null, -101.0, null, null, 2940.2]}, "screened_thickness_A": {"r²SCAN+rVV10": 15.4, "rev-vdW-DF2": 15.69, "LDA": 15.61, "HSE06": 15.21}, "gap_eV": {"r²SCAN+rVV10": [1.017, 1.146, 1.19, 1.145, 1.096, 1.015, 0.866], "rev-vdW-DF2": [1.042, 1.075, 1.074, 1.063, 1.045, 1.002, 0.877], "LDA": [0.946, 0.956, 0.947, 0.936, 0.92, 0.888, 0.817], "HSE06": [1.397, null, null, 1.557, null, null, 1.259]}}, "r²SCAN+rVV10_structure_of_the_stack": {"cell_A": [[2.7463, -1.5856, 0.0], [2.7463, 1.5856, 0.0], [0.0, 0.0, 30.0]], "fractional_positions": {"S": "0.0000 0.0000 0.2407; 0.0000 0.0000 0.3446; 0.3333 0.3333 0.4481; 0.3333 0.3333 0.5519; 0.6667 0.6667 0.6554; 0.6667 0.6667 0.7593", "Mo": "0.3333 0.3333 0.2927; 0.6667 0.6667 0.5000; 0.0000 0.0000 0.7073"}}, "run_times": ["r²SCAN+rVV10 relaxation in VASP, 2 runs (3 atoms): 91 to 117 s each on 8 vCPUs (AMD EPYC).", "r²SCAN+rVV10 relaxation in VASP (9 atoms): 303 s on 16 vCPUs (AMD EPYC).", "r²SCAN+rVV10 single point and bands in a field in VASP, 6 runs (9 atoms): 171 to 979 s each on 16 vCPUs (AMD EPYC, Intel Xeon).", "r²SCAN+rVV10 single point and bands in VASP (9 atoms): 271 s on 16 vCPUs (AMD EPYC).", "rev-vdW-DF2 relaxation in VASP, 2 runs (3 to 9 atoms): 71 to 338 s each on 8 vCPUs (AMD EPYC).", "rev-vdW-DF2 single point and bands in a field in VASP, 6 runs (9 atoms): 121 to 289 s each on 16 vCPUs (AMD EPYC).", "rev-vdW-DF2 single point and bands in VASP (9 atoms): 107 s on 16 vCPUs (AMD EPYC).", "LDA relaxation in VASP, 2 runs (3 to 9 atoms): 29 to 318 s each on 8 vCPUs (AMD EPYC).", "LDA single point and bands in a field in VASP, 6 runs (9 atoms): 84 to 272 s each on 16 vCPUs (AMD EPYC, Intel Xeon).", "LDA single point and bands in VASP (9 atoms): 105 s on 16 vCPUs (AMD EPYC).", "HSE06-D3(BJ) single point in VASP, 3 runs (9 atoms): 2,294 to 7,451 s each on 32 vCPUs (AMD EPYC, Intel Xeon)."]}